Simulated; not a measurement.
{"formula": "YVPd6", "space_group": "P4/mmm", "property": "magnetocrystalline anisotropy and orbital moments", "method": {"name": "r²SCAN with spin–orbit coupling, in the projected form, by second variation, summed by tetrahedra", "program": "dft", "known_error": "On 20 ferromagnetic metals in our tests, given their measured structures and orders, it had the measured easy direction for 16 and the anisotropy constant within a factor of two for 10, but another order can reverse its sign. r²SCAN has no unique form for spins that can tilt. On 60 random magnets with small cells, in the DFT code but with smearing, older PAW data and coarser k-meshes, the spin–orbit part in its multicollinear form, which we trust less, differed from the projected form's by a median of 21%, and had the other sign for 6. In the projected form, second variation came within 10% of self-consistent runs for 56 of the 58 of those that had both."}, "notes": ["In the calculated order, spins are opposed in all of the V–V pairs at 3.99 Å and in none at 5.64 Å. The real crystal's pattern can be another.", "The anisotropy is for 0 K, and includes the dipolar energy. We haven't tested the orbital moments against measurements.", "The remaining notes are on the crystal's structure and ground state.", "r²SCAN can give a metal moments that are too large, or that the real one lacks, and can choose the wrong order."], "structure": {"cell": {"a": 3.988, "c": 7.972}, "sites": [["Y", "1a", 0, 0, 0], ["V", "1b", 0, 0, 0.5], ["Pd", "1c", 0.5, 0.5, 0], ["Pd", "1d", 0.5, 0.5, 0.5], ["Pd", "4i", 0, 0.5, 0.2676]], "relaxed_in": "r²SCAN", "starting_structure": "a calculated one from the Alexandria database"}, "values": {"anisotropy_constant_MJ_per_m3": -0.15, "anisotropy_energy_meV_per_magnetic_atom": -0.12, "easy_plane_at_right_angles_to": "c", "direction_is_clear_of_the_k_point_error": true, "orbital_moments_μB": {"spins along c": {"V": -0.002}, "spins along a": {"V": 0.006}}}, "ground_state": {"method": "r²SCAN", "program": "dft", "energy_above_hull_meV_per_atom": 13, "magnetic_order": "antiferromagnetic"}, "notes_on_the_results": {"notes": ["Spin–orbit coupling is added to the collinear state by second variation. In r²SCAN the spin moments within atomic spheres are V ±1.70 μB.", "The spins lie in the plane at right angles to c. Along c they cost 0.118 meV per magnetic atom more, so K = −0.150 MJ/m³, to within about 0.021 from the k-points and how they are summed.", "In meV per magnetic atom, the energy along a less that along c is made of −0.127 from spin–orbit coupling in second variation with smearing, +0.003 from removing the smearing and +0.005 from the dipolar fields between the atoms (without a sample's shape). Half the change in each element's spin–orbit energy is Y −0.007, V +0.036, Pd −0.156. That splits what two elements cause together equally between them, and would add up to the first part if second order were exact.", "Orbital moments are means over a site's atoms, projected on orthogonalised (Löwdin) atomic orbitals, in second variation, and positive where parallel to the atom's spin.", "The dipolar part is summed over the spin density of the run without spin–orbit coupling. It leaves out each atom's field on itself, taking an atom to be all the points that lie nearest to it.", "In its projected form, r²SCAN sees the spin density only along the direction that is being tested, so a tilt of the spins away from that direction has no exchange field.", "The finest k-mesh has 1,176 points. The directions' energies are summed on it by tetrahedra, which have no smearing but converge more slowly with the k-mesh. The density, the spin and orbital moments and the elements' shares have a Gaussian smearing of 0.1 eV. The PAW data and the cutoff, of 429 eV, are the defaults of the DFT code."]}, "run_times": {"this_property": ["r²SCAN single point (16 atoms, 147 k-points, spin-polarised): 39 s on 4 vCPUs (Intel Xeon).", "NumPy and SciPy, dipolar sum over the spin density: 8 s on 4 vCPUs (Intel Xeon).", "r²SCAN single point with force-theorem magnetic anisotropy, continued from the converged state (16 atoms, 147 k-points, 1,176-point k-mesh for the non-self-consistent bands, spin-polarised): 6.0 min on 4 vCPUs (Intel Xeon).", "Together these used 27 vCPU-minutes."]}}